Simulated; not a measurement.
{"formula": "HoRh", "space_group": "Pm-3m", "property": "relaxed structure and ground state", "method": {"name": "r²SCAN", "program": "VASP 6.6.1", "in_general": "The crystal is relaxed with density functional theory in VASP, a plane-wave PAW code, using r²SCAN, a meta-GGA functional, with spin. DFT starts from a learned potential's guess (PET-MAD or PET-OMat) where that lies near the starting structure, and from the starting structure too where the guess goes far. A few collinear magnetic orders are tried wherever a moment survives, and the relaxation keeps the starting symmetry unless such an order lowers it. All this is at 0 K, for perfectly ordered crystals, without zero-point energy, spin–orbit coupling, a Hubbard U or long-range dispersion forces. VASP gives the energies, forces and stresses, and our own optimiser moves the atoms and the cell, with the stress corrected for the finite cutoff.", "caveats": ["Holding 4f in the core leaves false steps in formation energy. Beyond La's own error against measurement, our sesquioxides in plain r²SCAN are bound too weakly by 0.4 eV for each Pr, 0.2 for Nd and 0.1 for Sm, Gd or Lu, and too strongly by 0.1 for Tb to Er and 0.25 for Tm.", "The steps are smaller in halides and alloys. The energy above competing phases mostly cancels these steps. A frozen 4f shell overstates the lanthanides' contraction. In our r²SCAN tests against measured cells, insulators' volumes were typically 2% too large with Pr or Nd and 1 to 2% too small with Dy to Tm, against 0.5% too large with Y, La or Lu.", "Our PAW files hold the 4f electrons of Ho in the core, as those of a trivalent ion, so its 4f moments and levels are left out unless a method treats that shell by name."]}, "notes": ["Ho is calculated as trivalent, with its 4f electrons held in the core, so their moment and levels are left out.", "Holding 4f in the core leaves false steps in formation energy. Beyond La's own error against measurement, our sesquioxides in plain r²SCAN are bound too weakly by 0.4 eV for each Pr, 0.2 for Nd and 0.1 for Sm, Gd or Lu, and too strongly by 0.1 for Tb to Er and 0.25 for Tm. The steps are smaller in halides and alloys. The energy above competing phases mostly cancels these steps. A frozen 4f shell overstates the lanthanides' contraction. In our r²SCAN tests against measured cells, insulators' volumes were typically 2% too large with Pr or Nd and 1 to 2% too small with Dy to Tm, against 0.5% too large with Y, La or Lu."], "values": {"volume_Å3_per_atom": 19.42, "density_g_per_cm3": 11.45, "band_gap_eV": 0.0, "magnetic_order_without_4f_moments": "none"}, "structure": {"cell": {"a": 3.386}, "sites": [["Ho", "1a", 0, 0, 0], ["Rh", "1b", 0.5, 0.5, 0.5]], "relaxed_in": "r²SCAN", "starting_structure": "a measured one from the Crystallography Open Database", "before_relaxation": {"space_group": "Pm-3m", "cell": {"a": 3.377}, "sites": [["Ho", "1a", 0, 0, 0], ["Rh", "1b", 0.5, 0.5, 0.5]]}}, "measured": ["Measured at an unlisted temperature: a = 3.377 Å (Chamard-Bois et al., Solid State Communications 10, 685, 1972; COD 1523385). The relaxed volume is 0.8% larger."], "notes_on_the_results": {"notes": ["Relaxed HoRh: space group Pm-3m, 2 atoms in the primitive cell, 19.42 Å³ per atom, 11.45 g/cm³", "Neighbours: Ho has 8 Rh at 2.93 Å and 6 Ho at 3.39 Å. Rh has 8 Ho at 2.93 Å and 6 Rh at 3.39 Å.", "Formation energy: −0.967 eV per atom, from hcp Ho (space group P6_3/mmc) and fcc Rh (space group Fm-3m).", "Magnetism: no moments. No lower state came from starting with parallel spins. The first, coarse run had moments, which died in the relaxation. Ho's 4f moment is left out, since its 4f electrons are held in the core.", "Band gap (r²SCAN): none, so it is a metal. The density of states at the Fermi level, averaged over about 0.1 eV, is 0.40 per eV per atom."]}, "run_times": {"this_calculation": ["VASP, r²SCAN single point, 3 runs (2 atoms, light settings): from 21 s (11×11×11 k-mesh) to 34 s (11×11×11 k-mesh, spin-polarised) on 4 vCPUs (Intel Xeon), summing to 78 s.", "The learned potential PET-OMat, finite-difference Hessian to precondition DFT's relaxation, 3 runs (2 atoms): 7 to 8 s each on 4 vCPUs (AMD EPYC), summing to 23 s.", "VASP, r²SCAN relaxation, 3 runs (2 atoms, 2 steps): from 58 s (2,916 k-points) to 80 s (1,372 k-points, spin-polarised) on 4 vCPUs (Intel Xeon), summing to 3.4 min.", "VASP, r²SCAN single point with band energies (2 atoms, 1,024 k-points, bands at 118 k-points): 34 s on 4 vCPUs (Intel Xeon).", "Together these used 23 vCPU-minutes."]}}